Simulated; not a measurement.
{"formula": "Ag3Ga(PO4)2", "space_group": "C2/m", "property": "point defect", "of": {"defect": "O vacancy", "site": ["O", "4i", 0.2215, 0, 0.4496]}, "method": {"name": "r²SCAN supercell at one k-point, searched from several starting structures in PBEsol, corrected for its size, and set against HSE06's band edges", "program": "VASP 6.6.1, with our DFT code for the band edges and the permittivity, and pydefect 0.10.1 for the correction", "known_error": "Seven anion vacancies' levels were 0.6 eV from measured ones on average; formation energies were 0.5 eV off for Schottky and Frenkel pairs, nearly all in halides, and a like calculation of neutral oxygen vacancies was 0.8 eV off."}, "notes": ["The remaining notes are on the crystal's structure and ground state.", "r²SCAN puts Cu's and Ag's filled d levels too high, so such a compound's gap is typically 0.8 to 1.5 eV too narrow, and can close."], "caution": "Some of these results are doubtful; see the notes after them.", "structure": {"cell": {"a": 8.454, "b": 5.277, "c": 7.443, "beta": 95.47}, "sites": [["Ag", "2a", 0, 0, 0], ["Ag", "4i", 0.3493, 0, 0.8403], ["Ga", "2c", 0, 0, 0.5], ["P", "4i", 0.3351, 0, 0.3042], ["O", "4i", 0.2215, 0, 0.4496], ["O", "4i", 0.2455, 0, 0.1132], ["O", "8j", 0.055, 0.2632, 0.6851]], "relaxed_in": "r²SCAN", "starting_structure": "a calculated one, made by putting other elements into a structure from the Materials Project or the Crystallography Open Database and relaxing it with the learned potential PET-OMat"}, "values": {"stable_charges": null, "transition_levels": null, "formation_energy_with_fermi_level_at_valence_band_top_eV": null, "formation_energy_with_fermi_level_in_mid_gap_eV": null}, "ground_state": {"method": "r²SCAN", "program": "our DFT code", "energy_above_hull_meV_per_atom": 14, "magnetic_order": "none"}, "notes_on_the_results": {"notes": ["Charges from +2 to 0 were calculated, in a supercell of 112 atoms whose images lie 10.7 Å apart. There, at one mean-value k-point, away from Γ, VASP relaxed seven defect structures with PBEsol, and then, with r²SCAN, the best at each charge that the defect held. A relaxation stops, often at its first step in the second functional, once it is predicted to gain under 4 meV more in the first or 8 meV in the second, and that gain is counted. One that runs out of steps may have up to 50 meV left. The size correction (after Kumagai and Oba) uses a static permittivity of 9 to 21 by axis. Of two sites it is on the one that is lowest at a charge of +2, by 0.21 eV in PBEsol. Its other charges were started only there, and on another site its levels may differ.", "The band edges are HSE06's, by our DFT code, 3.2 eV apart. Aligned by the mean electrostatic potential, HSE06's valence-band top lies 0.87 eV below r²SCAN's, and its conduction-band bottom 0.33 eV above r²SCAN's, whose gap is 1.97 eV with the supercell's settings. Unless it is said below, a deep level stays put while those edges move, so its depth changes by that edge's shift.", "The defect's levels aren't settled, since the perfect crystal itself gains by the distortion that the defect sets off.", "What follows is what came out all the same, and none of it is settled. Started from the distortion around one of the defect's states, the perfect supercell falls by 0.56 eV in PBEsol, and each state's energy may hold a gain of that kind. As the Fermi level rises through the gap, the defect's charge goes from +2 to +1, then 0. (+2/+1) lies 1.42 eV above the valence-band top and 1.76 eV below the conduction-band bottom. (+1/0) lies 1.68 eV above the valence-band top and 1.49 eV below the conduction-band bottom.", "At a charge of +2, its nearest P (at first 1.51 Å away) moves about 0.6 Å outwards. At a charge of +1, with one unpaired electron and 55% of the atoms' spin on one P and one O, its nearest P (at first 1.51 Å away) moves about 0.1 Å outwards. At a charge of 0, its nearest P (at first 1.51 Å away) moves about 0.25 Å inwards.", "Formation energy, not settled: 2.85 eV with the Fermi level in mid-gap (−0.16 eV at the valence-band top and 2.94 eV at the conduction-band bottom), under the conditions of growth that favour the defect most, with a chemical potential, counted from the element at 0 K, of −1.19 eV for O, in equilibrium with elemental Ag, solid Ag₃PO₄ (structure by analogy), solid GaPO₄ from the Materials Project and solid AgGaP₂O₇ (structure by analogy). Under the conditions that favour it least, it costs 0.09 eV more. Where the energy is below zero, the defect would form until it had moved the Fermi level. These energies put the crystal 14 meV per atom above its competing phases of other formulas, which is within the functional's error, so it is taken as level with them, which narrows the chemical potentials' range or fixes them.", "At a charge of 0 the defect can capture a hole from the valence-band top, which frees 1.68 eV. Its luminescence isn't settled, since its levels aren't, so these numbers are only for information. The atoms then move, by 12.3 amu^½ Å in mass-weighted distance, and give 1.04 eV to phonons, so the emission peaks at 0.64 eV. Of that relaxation, 0.29 eV is the correction for the cell's size, mostly for the ions' polarisation beyond it. The motion and its forces are only those within the cell. By the forces that set off that motion, the phonons' mean energy is 38 meV, and so the Huang–Rhys factor is 27. That makes the band 0.47 eV wide at half its height in the cold, and 0.59 eV at 300 K. The two states' parabolas cross 0.10 eV up, which is the classical barrier to capture without light. Any error in HSE06's gap passes into these energies.", "It didn't settle on every site, so a lower one may have been missed. No run was made at a negative charge, since the search stops where PBEsol shows no level of the defect's own for more electrons, so such a state isn't ruled out."]}, "run_times": {"this_property": ["Our DFT code, r²SCAN single point (14 atoms, 63 k-points): 8 s on 4 vCPUs (AMD EPYC).", "Our DFT code, HSE06 single point with band energies (14 atoms, 63 k-points, bands at 1 k-point): 60 s on 16 vCPUs (AMD EPYC).", "Our DFT code, r²SCAN single point with band energies (14 atoms, 147 k-points, bands at 4 k-points): 8 s on 4 vCPUs (AMD EPYC).", "Our DFT code, r²SCAN DFPT Γ-point phonons, permittivity and Born charges with their ground state (14 atoms, 96 k-points, further k-points of its own for the field's response): 43 s on 16 vCPUs (AMD EPYC).", "pydefect, finite-size charge corrections, 10 runs: 2 to 3 s each on 4 vCPUs, summing to 24 s.", "Its runs, timed or not, include those on the perfect crystal, and any on an element, but not those behind its hull of competing phases."]}}